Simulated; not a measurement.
{"property": "binding energies and charge levels of a defect pair", "host": "SiGe, ordered as zinc blende (the real alloy is random)", "formula": "SiGe", "space_group": "F-43m", "defect": "C on a site of Si next to an interstitial H", "symbol": "C_Si–H_i", "method": "The defects' values and the gaps are calculated by DFT, and not measured. The main ones are the hybrid HSE06's, with r²SCAN's beside them where those were obtained. The program is the DFT code, a plane-wave PAW code, at 420 eV, with one mean-value k-point in each supercell. In every functional the cell is held at r²SCAN's lattice, and the host's sites and the distances between them are r²SCAN's. At each charge r²SCAN relaxed many starts in the small cell (sites, bonds made or broken, spins and random moves), and the best of those in the main cell. HSE06 then relaxed the best few at the charges that might be stable, with further starts where a carrier might settle on one atom. In the main cell the lowest states' energies add r²SCAN's change from that k-point to a 2×2×2 mesh. Charged cells have Kumagai and Oba's correction (Phys. Rev. B 89, 195205), by our own code, with the static permittivity. Band edges are the perfect crystal's in the same functional, a hybrid's from a coarse mesh plus r²SCAN's change to a fine one, and they aren't shifted to the measured gap. As a check of the size, r²SCAN's lowest structures were relaxed again in the large cell. There is no spin–orbit coupling, dispersion term or vibrational energy. Each run's spin is collinear and fixed. Open shells with no net spin were tried only on dangling bonds in a covalent crystal, or where some moments had turned over by themselves. Holes on separate anions were mostly tried only with parallel spins, so their net spin is undecided.", "known_error": "Against 60 measured levels of pairs, most of them in Si and none a deep one in an oxide, this method's HSE06 missed by 0.09 eV on average and by at most 0.42, so close levels or spins may be in the wrong order, and 14 of the 60 came out metastable or at or beyond a band's edge. Against 18 measured binding energies HSE06 missed by 0.21 eV on average and by at most 0.74, nearly always binding too strongly. Other functionals' values weren't checked against measurements. Levels in wide-gap oxides and nitrides are probably less sure, since they move with the share of exact exchange. The large cell moved about 95% of r²SCAN's levels and bindings by 0.09 eV or less, though it tends to move a layered host's further. Searching 61 defects again, with three times the random moves, found a lower state in HSE06 for 5 of them, by 0.2 to 0.5 eV, and at 7 of 183 stable charges.", "definitions": "The two parts are nearest neighbours of their kinds of site, and an interstitial lies beside its partner or on an atom beside it. A binding energy is the separate parts' energy less the pair's, so it's positive where they attract. At a fixed charge the parts share it in the cheapest way that their counted states allow, which may leave a hole (h⁺) or an electron (e⁻) to the crystal. At a given Fermi level each has its own stable charge, and electrons come and go at that level. A neutral defect is the lowest of its neutral state and its charged ones with their carriers given to the crystal, at the band's edge or self-trapped. Each charge has the lowest sites, shape and spin that were found for it, so a level may join states on unlike sites. Levels are thermodynamic. Stable charges, structures and unlabelled values are HSE06's. A level at or just beyond an edge is of a localised state, and may lie inside the real gap, above all where HSE06's is too narrow. Another functional's values are for the same charges, from its own valence band, and may lie outside its own gap. They're left out where no such state was obtained in it, or its lowest isn't counted. A state isn't counted if a carrier has over 30% of its weight spread on the far half of the atoms, so shallow, hydrogen-like levels are missing, and such a donor or acceptor shows as charged across the gap. Nor is one in which the host breaks down at an extreme charge, by joining its anions with more holes than the parts bring or by further atoms leaving their sites, though most that have a milder charge's shape do count, as do most pairs with v_O at +2. Such states weren't searched in full. A state's energy is its cell's less the perfect cell's, with its electrons exchanged at the valence band's top and no reservoir for its atoms. Its nearest atoms are in Å from its middle. An atom's moment is the spin in its share of the cell, which can be a neighbour's dangling bond's. A small v is a vacancy.", "notes_with_values_in_HSE06_unless_they_name_another_method": ["Some of these results are doubtful; see the notes after them."], "band_gap_eV": {"HSE06": 1.1, "r2SCAN": 0.77}, "binding_energies": {"at_fixed_charge": [{"reaction": "C_Si(0) + H_i(+1) → C_Si–H_i(+1)", "binding_eV": {"HSE06": 0.85, "r2SCAN": 0.86, "r2SCAN_in_the_large_cell": 0.86}}, {"reaction": "C_Si(0) + H_i(0) → C_Si–H_i(0)", "binding_eV": {"HSE06": 1.48, "r2SCAN": 1.46, "r2SCAN_in_the_large_cell": 1.42}}, {"reaction": "C_Si(0) + H_i(-1) → C_Si–H_i(-1)", "binding_eV": {"HSE06": 0.82, "r2SCAN": 0.82, "r2SCAN_in_the_large_cell": 0.83}}], "by_fermi_level_in_HSE06": [{"fermi_level": "the valence band's top", "reaction": "C_Si(0) + H_i(+1) → C_Si–H_i(+1)", "binding_eV": {"HSE06": 0.85}}, {"fermi_level": "mid-gap", "reaction": "C_Si(0) + H_i(-1) → C_Si–H_i(0) + e⁻", "binding_eV": {"HSE06": 1.12}}, {"fermi_level": "the conduction band's bottom", "reaction": "C_Si(0) + H_i(-1) → C_Si–H_i(-1)", "binding_eV": {"HSE06": 0.82}}], "between_neutral_defects_in_HSE06": {"binding_eV": {"HSE06": 1.48}, "with_their_carriers_in_the_crystal": []}}, "stable_charges_in_HSE06": [1, 0, -1], "charge_transition_levels": [{"transition": "(+1/0)", "above_valence_band_eV": {"HSE06": 0.16, "r2SCAN": -0.04, "r2SCAN_in_the_large_cell": -0.04}, "below_conduction_band_in_HSE06_eV": 0.93}, {"transition": "(0/-1)", "above_valence_band_eV": {"HSE06": 0.85, "r2SCAN": 0.67, "r2SCAN_in_the_large_cell": 0.65}, "below_conduction_band_in_HSE06_eV": 0.24}], "parts_alone": {"C_Si": {"stable_charges_in_HSE06": [0], "charge_transition_levels": []}, "H_i": {"stable_charges_in_HSE06": [1, -1], "charge_transition_levels": [{"transition": "(+1/-1)", "above_valence_band_eV": {"HSE06": 0.49, "r2SCAN": 0.29, "r2SCAN_in_the_large_cell": 0.29}, "below_conduction_band_in_HSE06_eV": 0.6}], "levels_of_metastable_charges_between": [{"transition": "(+1/0)", "above_valence_band_eV": {"HSE06": 0.8, "r2SCAN": 0.55, "r2SCAN_in_the_large_cell": 0.52}, "below_conduction_band_in_HSE06_eV": 0.3}, {"transition": "(0/-1)", "above_valence_band_eV": {"HSE06": 0.19, "r2SCAN": 0.03, "r2SCAN_in_the_large_cell": 0.06}, "below_conduction_band_in_HSE06_eV": 0.91}]}}, "states": [{"method": "HSE06, with r²SCAN's change to the finer mesh in its energy", "charge": 1, "stable_for_fermi_levels_eV": [0.0, 0.16], "net_spin_μB": 0, "structure": "One C lies 0.36 Å from a 4-fold site of Si, with 1 H at 1.10 Å and 3 Ge at 2.06 Å. One H lies between the sites, with 1 C at 1.10 Å and 4 Ge at 2.22 to 2.55 Å. Those two atoms are 1.10 Å apart.", "energy_eV": {"HSE06": 371.982}, "of_which_Kumagai_Oba_correction_eV": 0.067, "nearest_atoms": ["C 0.32 0.32 0.32", "H -0.32 -0.32 -0.32", "Ge 1.41 1.41 -1.05", "Ge -1.05 1.41 1.41", "Ge 1.41 -1.04 1.41", "Ge -1.61 -1.59 -1.61"], "next_state_found": {"method": "HSE06", "higher_by_eV": {"HSE06": 0.53}, "net_spin_μB": 0, "structure": "One H lies between the sites, with 1 C at 1.10 Å, 3 Ge at 2.36 Å and 3 Si at 2.61 to 2.62 Å. One C lies 0.86 Å from a 4-fold site of Si, with 1 H at 1.10 Å and 3 Ge at 2.06 Å. Those two atoms are 1.10 Å apart."}}, {"method": "HSE06, with r²SCAN's change to the finer mesh in its energy", "charge": 0, "stable_for_fermi_levels_eV": [0.16, 0.85], "net_spin_μB": 1, "structure": "One H lies between the sites, with 1 C at 1.10 Å and 4 Ge at 2.16 to 2.52 Å. One C lies 0.44 Å from a 4-fold site of Si, with 1 H at 1.10 Å and 3 Ge at 2.04 to 2.05 Å. Those two atoms are 1.10 Å apart. Its largest moments, in μB, are 0.43 on Ge and 0.14 on H.", "energy_eV": {"HSE06": 372.146}, "of_which_Kumagai_Oba_correction_eV": 0, "nearest_atoms": ["H -0.32 -0.32 -0.32", "C 0.32 0.32 0.32", "Ge -1.07 1.38 1.38", "Ge 1.38 1.38 -1.07", "Ge 1.38 -1.07 1.38", "Ge -1.56 -1.57 -1.56"], "next_state_found": {"method": "HSE06", "higher_by_eV": {"HSE06": 0.4}, "net_spin_μB": 1, "structure": "One H lies between the sites, with 1 C at 1.10 Å, 3 Ge at 2.37 to 2.38 Å and 3 Si at 2.59 to 2.60 Å. One C lies 0.91 Å from a 4-fold site of Si, with 1 H at 1.10 Å and 3 Ge at 2.05 Å. Those two atoms are 1.10 Å apart. Its largest moments, in μB, are 0.54 on Ge."}}, {"method": "HSE06, with r²SCAN's change to the finer mesh in its energy", "charge": -1, "stable_for_fermi_levels_eV": [0.85, 1.1], "net_spin_μB": 0, "structure": "One H lies between the sites, with 1 C at 1.11 Å, 3 Ge at 2.40 to 2.41 Å and 3 Si at 2.55 Å. One C lies between the sites, with 1 H at 1.11 Å and 3 Ge at 2.04 Å. A 4-fold site of Si is empty, 2.12 Å from the H and 1.01 Å from the C. Those two atoms are 1.11 Å apart.", "energy_eV": {"HSE06": 372.998}, "of_which_Kumagai_Oba_correction_eV": 0.108, "nearest_atoms": ["H -0.62 -0.62 0.62", "C 0.02 0.02 -0.02", "Ge -0.71 1.78 0.71", "Ge -0.71 -0.71 -1.78", "Ge 1.78 -0.70 0.70", "Ge 1.86 1.84 -1.84", "Si -2.20 -2.20 -0.60", "Si -2.20 0.60 2.20", "Si 0.61 -2.20 2.20", "Ge -3.57 -0.80 0.80", "Ge -0.80 -3.57 0.80", "Ge -0.80 -0.80 3.57"], "next_state_found": {"method": "HSE06, with r²SCAN's change to the finer mesh in its energy", "higher_by_eV": {"HSE06": 0.05}, "net_spin_μB": 0, "structure": "One H lies between the sites, with 1 C at 1.10 Å and 1 Ge at 2.05 Å. One C lies 0.59 Å from a 4-fold site of Si, with 1 H at 1.10 Å and 3 Ge at 2.02 to 2.03 Å. Those two atoms are 1.10 Å apart."}}], "search": {"charges_tried": [-3, -2, -1, 0, 1, 2, 3], "r2SCAN_relaxations_in_the_small_cell": 358, "r2SCAN_relaxations_in_the_main_cell": 33, "HSE06_relaxations": 8}, "host_crystal": {"lattice": "relaxed in r²SCAN", "primitive_cell_Å": ["2.7725 -2.7725 0.0000", "-2.7725 0.0000 -2.7724", "2.7725 2.7725 0.0000"], "atoms_Å": ["Ge 2.7725 2.7725 0.0000", "Si 1.3863 -1.3863 -1.3862"], "static_permittivity_in_r2SCAN_xx_yy_zz": [13.0, 13.0, 13.0], "supercells": {"small": {"atoms": 64, "nearest_image_Å": 11.1}, "main": {"atoms": 216, "nearest_image_Å": 16.6, "matrix": [[3, 6, 3], [3, 0, 3], [3, 0, -3]], "k_point": [0.23, -0.23, -0.25]}, "large": {"atoms": 512, "nearest_image_Å": 22.2}}}, "notes_on_the_results": {"notes_with_values_in_HSE06_unless_they_name_another_method": ["C_Si–H_i(+1) is metastable: in r²SCAN the same atoms are 0.55 eV lower as another defect, which isn't counted and wasn't itself searched. There: One Ge lies 0.51 Å from a 4-fold site of Si, with 1 H at 2.20 Å and 3 Ge at 2.40 Å. One C lies 0.41 Å from a 4-fold site of Ge, with 1 H at 1.11 Å and 3 Si at 1.99 Å. One H lies between the sites, with 1 C at 1.11 Å, 1 Ge at 2.20 Å and 3 Si at 2.47 to 2.48 Å.", "C_Si–H_i(-1) is metastable: in r²SCAN the same atoms are 0.59 eV lower as another defect, which isn't counted and wasn't itself searched. There: One Ge lies on a 4-fold site of Si, with 1 H at 1.99 Å and 3 Ge at 2.41 to 2.42 Å. One C lies 0.63 Å from a 4-fold site of Ge, with 1 H at 1.14 Å and 3 Si at 1.94 to 1.96 Å. One H lies between the sites, with 1 C at 1.14 Å and 1 Ge at 1.99 Å.", "In r²SCAN, at some Fermi levels, the atoms of C_Si–H_i are lower as another defect of charge -1, which isn't counted. There: One Ge lies on a 4-fold site of Si, with 1 H at 1.99 Å and 3 Ge at 2.41 to 2.42 Å. One C lies 0.63 Å from a 4-fold site of Ge, with 1 H at 1.14 Å and 3 Si at 1.94 to 1.96 Å. One H lies between the sites, with 1 C at 1.14 Å and 1 Ge at 1.99 Å.", "C_Si(0) is metastable: in r²SCAN the same atoms are 0.65 eV lower as another defect, which isn't counted and wasn't itself searched. There: One Ge lies 0.33 Å from a 4-fold site of Si, with 1 C at 2.15 Å and 3 Ge at 2.49 Å. One C lies on a 4-fold site of Ge, with 3 Si at 2.00 Å and 1 Ge at 2.15 Å. Those two atoms are 2.15 Å apart."]}, "run_times": ["search of many r²SCAN relaxations, four at a time, in the small cell, 10 runs (64 to 65 atoms): 521 to 1,758 s each on 16 vCPUs (AMD EPYC).", "r²SCAN relaxation, in the main cell, 34 runs: 5 to 11 s each on one H100.", "HSE06 band edges, in the primitive cell (2 atoms): 12 s on 32 vCPUs (AMD EPYC).", "r²SCAN band edges, in the primitive cell, 2 runs (2 atoms): 7 to 19 s each on 32 vCPUs (AMD EPYC).", "HSE06 relaxation, in the main cell, 9 runs: 10 to 32 s each on one H100.", "r²SCAN single point, in the main cell on 2×2×2 k-points, 14 runs: 7 to 13 s each on one H100.", "r²SCAN single point, in the main cell, 4 runs: 4 to 6 s each on one H100.", "r²SCAN relaxation, in the large cell, 4 runs: 13 to 29 s each on one H100."]}